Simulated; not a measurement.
{"formula": "CsLaHgTe3", "space_group": "Cmcm", "property": "orbital make-up of the electronic states", "method": {"name": "r²SCAN+rVV10, with Löwdin's projections of the states", "program": "our DFT code", "known_error": "In our tests on 61 crystals, our DFT code and VASP agreed within 0.05 eV on a centre and 1 point on a share nine times in ten, but another choice of orbitals often changes a share by 10 to 60% of itself, and typically moves a centre by 0.1 eV, or by 0.3 for an early metal's d and 0.7 for a metal's p."}, "notes": ["Our DFT code projects the states on free atoms' orbitals, made orthogonal by Löwdin's method, and our own script averages over energy, so counts and shares are approximate.", "A shell's centre is the mean energy of the middle 80% of its filled states, over all its element's atoms, and its marks are the means around their 10% and 90% points. Its count includes its share of the bonds, so a formally empty shell has one too.", "Energies are from the valence-band top, and states are counted down to −12 eV, or −17 for Cs 5p, La 5d, Hg 5d, Te 5s and Te 5p. A shell may have gaps between its marks, so its centre is a mean and needn't be a level. Weight in a distant band can pull a mark far out, and the centre too.", "The shares of the highest filled and the lowest empty state are means over any states that are degenerate with them. Those within 0.3 eV can differ, since a flatter band nearby can outweigh that state.", "The empty d shell of Cs isn't projected on, so the other atoms' shares take in part of that weight.", "The d shell of La is wide enough to take in part of the neighbours' states, so its weight in the filled states can be too high.", "The f shell of La is empty in the free atom, so its count is mixed in from other states, and its weight in the filled states depends much on the projection.", "These states are calculated without spin–orbit coupling, which would split Cs 5p, Hg 5d and Te 5p.", "The remaining notes are on the crystal's structure and ground state.", "The gap in r²SCAN+rVV10 is typically 20 to 30% too narrow, by our tests.", "With spin–orbit coupling a gap in r²SCAN+rVV10 is usually too narrow, so it needn't be nearer the real one than the gap without."], "caution": "Some of these results are doubtful; see the notes after them.", "values": {"filled_shells": {"Cs 5p": {"electrons_per_atom": 6.0, "centre_eV": -8.31, "lower_mark_eV": -8.4, "upper_mark_eV": -8.2}, "La 5d": {"electrons_per_atom": 1.9, "centre_eV": null, "lower_mark_eV": null, "upper_mark_eV": -1.0}, "La 4f": {"electrons_per_atom": 0.2, "centre_eV": -0.84, "lower_mark_eV": -3.2, "upper_mark_eV": -0.3}, "Hg 5d": {"electrons_per_atom": 9.9, "centre_eV": -6.78, "lower_mark_eV": -7.0, "upper_mark_eV": -6.5}, "Te 5s": {"electrons_per_atom": 1.8, "centre_eV": -10.31, "lower_mark_eV": -10.8, "upper_mark_eV": -7.8}, "Te 5p": {"electrons_per_atom": 4.8, "centre_eV": -1.5, "lower_mark_eV": -3.7, "upper_mark_eV": -0.5}}, "shares_within_0.3_eV_of_the_valence_band_top_percent": {"Te 5p": 88, "La 4f": 6, "Hg 5d": 2, "La 5d": 2, "the rest": 2}, "shares_within_0.3_eV_of_the_conduction_band_bottom_percent": {"Te 5p": 33, "La 5d": 9, "Te 5s": 7, "La 4f": 1, "the rest": 50}, "shares_of_the_highest_filled_state_percent": {"Te 5p": 89, "La 4f": 7, "Hg 5d": 3, "the rest": 1}, "shares_of_the_lowest_empty_state_percent": {"Te 5p": 28, "Te 5s": 11, "La 5d": 9, "the rest": 52}}, "structure": {"cell": {"a": 4.643, "b": 16.595, "c": 12.112}, "sites": [["Cs", "4c", 0, 0.252, 0.25], ["La", "4a", 0, 0, 0], ["Hg", "4c", 0, 0.5428, 0.25], ["Te", "4c", 0, 0.9339, 0.25], ["Te", "8f", 0, 0.3691, 0.5523]], "relaxed_in": "r²SCAN+rVV10", "starting_structure": "a calculated one from the Open Quantum Materials Database"}, "ground_state": {"method": "r²SCAN+rVV10", "program": "our DFT code", "energy_above_hull_meV_per_atom": 0, "magnetic_order": "none"}, "notes_on_the_results": {"notes": ["Part of La 5d lies far down, among the s bands, which pull its lower mark down to −9.1 eV, and can pull its centre too, which comes out at −2.45 eV, so neither is given as a value.", "The highest energy at which Cs 5p holds most of the states is −8.16 eV, and the next band begins 1.20 eV above that.", "The rest of the states lies in shells that aren't named, such as most elements' outer s, or in no orbital, as between the atoms. At the conduction-band bottom it is so large that the named shells are a poor description. Most metals' empty p shells aren't projected on, so their neighbours' counts and shares take in part of that weight."]}, "run_times": {"this_property": ["Our DFT code, r²SCAN+rVV10 single point with density of states (12 atoms, 108 k-points, 845-point k-mesh for the density of states): 1.9 min on 16 vCPUs (Intel Xeon)."]}}